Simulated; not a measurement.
{"material": "CuS on InAs(001)", "family": "metallic compounds on III–V and II–VI semiconductors", "design": {"semiconductor": "InAs", "face": "(001)", "contact": "CuS"}, "name": "CuS on InAs(001)", "semiconductor": "InAs", "semiconductor_face": "(001)", "contact": "CuS", "contact_structure": "relaxed from COD 9009723", "contact_space_group": "P6_3/mmc", "spin": "none, so any magnetic order is left out", "terminating_element": null, "segregated_element": null, "method": "Periodic cells of alternating semiconductor and contact, each with two interfaces and its own orientation of the contact, which takes the strain. The learned potential PET-MAD chose each cell's endings and arrangement. Our DFT code then relaxed all but the semiconductor's middle in r²SCAN (with that build's own PAW datasets, at 480 eV). That build's own runs of the bulk crystals set its energies and levels against tables of the crystals' lattices, energies of formation and HSE06 band edges. Those tables and the comparison with measurements were made beforehand, with older builds of our DFT code. The potential searched the cell twice, on slabs with 6 and with 12 Å of the contact, and the first structure was kept unless the second was over 0.02 J/m² lower by that potential. A barrier joins r²SCAN's Fermi level to the bulk's HSE06 band edges through the electrostatic potential in that middle, with spin–orbit coupling in the valence edge. It and the interface energy are means of the cell's two interfaces. The interface energy is against the bulk semiconductor and the strained contact, whose strain energy is the learned potential's, at the chemical potentials given, which are in the middle of any range that is left free, and against the pure element for any added atoms. That with no reservoir has each cell at the potentials that favour it least, of those that the two crystals allow. A relaxation has settled once its forces are under 0.12 eV/Å and the next step promises under 0.03 eV, or once they are under 0.35 eV/Å and two steps have gained under 0.03 eV.", "check_against_measurements": {"summary": "This method failed its comparison with measurements on such contacts. Against 47 published barriers of cleanly laid contacts on III–V crystals, nearly all pure metals and two on an antimony-covered face, it was 0.30 eV off (root mean square), and 0.19 eV too low on average. The difference between two contacts on one crystal was 0.22 eV off, which is worse than the 0.17 eV of predicting none, though the difference between two semiconductors under one metal did beat that. These compounds, the ordered alloys and interface energies are unchecked. So these values are this method's, and aren't known to be a real contact's.", "properties": {}}, "notes": ["arsenic's chemical potential is against its layers as r²SCAN relaxed them, which lie much further apart than in grey arsenic", "every interface is clean and at 0 K; the search lets the outer 3 to 4 Å of each crystal mix, which for a reactive metal can take up most or all of the contact, as that may be only 11 Å thick", "the search is short and can miss the lowest arrangement, and the barriers have no image lowering or band bending", "the k-mesh is shifted to leave out the zone's centre, so states at a band's very edge aren't sampled; a negative barrier means that the Fermi level lies in the band, and its size is rough", "VASP supplied the band edges' small steps from the k-mesh to the true extrema, and the spin–orbit shift"], "caution": "Some of these results are doubtful; see the notes after them.", "electron_barrier_eV": -0.49, "hole_barrier_eV": 0.74, "hse06_band_gap_eV": 0.25, "interface_energy_J_per_m2": -0.08, "interface_energy_with_no_reservoir_J_per_m2": 0.14, "values_are": "means over the cells", "cells_without_a_result": 0, "barrier_standard_error_eV": 0.14, "barrier_standard_error_is": "from the 0.14 eV by which such a contact's cells usually scatter", "chemical_potentials_against_the_elements_eV": {"In": -0.39, "As": -0.39, "Cu": -0.28, "S": -0.28}, "cells": [{"contact_face": "(0001)", "contact_strains_percent": [-2.8, -6.5], "area_angstrom2": 56.0, "formula": "As21Cu25In25S25", "electron_barrier_eV": -0.49, "hole_barrier_eV": 0.74, "interface_energy_J_per_m2": -0.08, "rough_electron_barriers_at_the_semiconductors_upper_and_lower_faces_from_the_field_in_its_middle_eV": [-0.38, -0.59], "k_mesh": [6, 4, 1], "largest_force_eV_per_angstrom": 0.061, "relaxation_settled": true, "thickest_mixed_layer_angstrom": 3.6, "contact_atoms": 50, "contact_atoms_over_3.6_angstrom_from_the_semiconductors": 28, "structure_from_the_learned_potential": {"lattice_angstrom": [[4.319, 4.319, 0.0], [-8.638, 4.319, 0.0], [2.166, 1.834, 38.432]], "species": ["Cu", "S", "Cu", "S", "S", "Cu", "Cu", "Cu", "S", "Cu", "In", "S", "S", "S", "Cu", "Cu", "Cu", "Cu", "S", "S", "S", "In", "In", "In", "As", "As", "As", "In", "In", "In", "As", "As", "As", "In", "In", "In", "As", "As", "As", "In", "In", "In", "As", "As", "As", "In", "In", "In", "As", "As", "As", "In", "In", "In", "As", "As", "As", "In", "In", "In", "As", "As", "As", "In", "In", "In", "S", "S", "S", "Cu", "S", "S", "Cu", "Cu", "Cu", "Cu", "Cu", "Cu", "Cu", "Cu", "Cu", "S", "S", "S", "S", "S", "Cu", "Cu", "Cu", "Cu", "Cu", "S", "S", "S", "S", "S"], "cartesian_positions_angstrom": [[-4.315, 4.755, -18.084], [-1.34, 3.326, -18.248], [0.581, 4.419, -17.733], [-7.823, 5.058, -17.979], [-4.895, 2.561, -17.996], [-1.409, 0.96, -17.764], [-2.294, 7.794, -16.881], [-3.016, 2.695, -16.715], [-4.037, 6.373, -16.632], [-1.919, 5.185, -16.99], [2.163, 2.253, -16.284], [1.581, 4.575, -15.704], [-2.27, 3.987, -14.992], [-6.36, 4.484, -14.84], [-4.443, 3.37, -14.448], [-3.725, 5.695, -14.514], [-0.145, 4.199, -14.118], [-8.096, 4.489, -13.431], [-0.054, 6.138, -12.847], [-0.01, 2.237, -12.85], [-4.286, 6.777, -12.693], [-2.19, 2.129, -11.486], [-2.118, 6.449, -11.364], [2.119, 2.17, -11.395], [-2.191, 4.262, -9.938], [-6.441, 4.318, -9.917], [2.159, 4.331, -9.923], [-0.011, 4.304, -8.406], [-8.631, 4.318, -8.401], [-4.311, 4.316, -8.358], [-4.314, 6.484, -6.881], [0.002, 2.153, -6.889], [-0.005, 6.458, -6.884], [-2.16, 2.16, -5.344], [-2.16, 6.478, -5.344], [2.16, 2.16, -5.344], [-2.16, 4.319, -3.818], [-6.478, 4.319, -3.818], [2.16, 4.319, -3.818], [-4.319, 8.638, -2.29], [0.0, 4.319, -2.29], [-4.319, 4.319, -2.29], [0.0, 2.16, -0.764], [-4.319, 2.16, -0.764], [-4.319, 6.478, -0.764], [-2.16, 6.478, 0.764], [-6.478, 6.478, 0.764], [-2.16, 2.16, 0.764], [-6.478, 4.319, 2.29], [2.16, 4.319, 2.29], [-2.16, 4.319, 2.29], [0.0, 4.319, 3.818], [-4.319, 4.319, 3.818], [0.0, 0.0, 3.818], [-4.319, 2.16, 5.344], [-4.319, 6.478, 5.344], [0.0, 2.16, 5.344], [-6.494, 6.528, 6.876], [-2.14, 2.095, 6.853], [-2.168, 6.516, 6.832], [-2.145, 4.314, 8.274], [-6.55, 4.346, 8.4], [2.248, 4.312, 8.505], [-4.315, 4.3, 9.759], [-0.034, 4.583, 9.813], [-4.21, 8.42, 10.209], [-3.547, 6.108, 11.34], [-4.404, 2.337, 11.282], [-6.782, 4.98, 12.129], [-2.369, 1.926, 11.924], [-0.906, 3.533, 11.977], [2.748, 4.241, 12.208], [1.124, 2.722, 12.245], [-1.75, 5.674, 12.727], [-4.692, 5.44, 13.112], [-3.87, 7.885, 13.222], [-6.939, 5.435, 14.461], [-0.558, 3.592, 14.272], [2.737, 4.534, 14.54], [-4.047, 2.914, 14.874], [-3.258, 6.305, 15.106], [-1.198, 5.647, 14.975], [-4.896, 4.851, 15.292], [-2.038, 2.257, 15.248], [1.286, 3.085, 15.344], [-3.967, 8.328, 15.531], [-3.923, 8.445, 17.83], [-4.874, 4.833, 17.654], [-2.017, 2.281, 17.472], [1.122, 3.03, 17.546], [-1.399, 5.702, 17.288], [-0.244, 1.735, 18.794], [-5.448, 6.898, 18.37], [-2.815, 4.218, 18.202], [0.661, 5.155, 18.086], [-6.276, 3.257, 18.354]]}, "structure_relaxed_in_r2scan": {"lattice_angstrom": [[4.319, 4.319, 0.0], [-8.638, 4.319, 0.0], [2.17, 1.862, 38.446]], "species": ["Cu", "S", "Cu", "S", "S", "Cu", "Cu", "Cu", "S", "Cu", "In", "S", "S", "S", "Cu", "Cu", "Cu", "Cu", "S", "S", "S", "In", "In", "In", "As", "As", "As", "In", "In", "In", "As", "As", "As", "In", "In", "In", "As", "As", "As", "In", "In", "In", "As", "As", "As", "In", "In", "In", "As", "As", "As", "In", "In", "In", "As", "As", "As", "In", "In", "In", "As", "As", "As", "In", "In", "In", "S", "S", "S", "Cu", "S", "S", "Cu", "Cu", "Cu", "Cu", "Cu", "Cu", "Cu", "Cu", "Cu", "S", "S", "S", "S", "S", "Cu", "Cu", "Cu", "Cu", "Cu", "S", "S", "S", "S", "S"], "cartesian_positions_angstrom": [[-4.318, 4.723, -18.029], [-1.372, 3.316, -18.25], [0.581, 4.364, -17.764], [-7.853, 5.059, -17.966], [-4.913, 2.57, -18.033], [-1.44, 0.972, -17.706], [-2.296, 7.803, -16.879], [-3.04, 2.651, -16.681], [-4.024, 6.368, -16.608], [-1.902, 5.191, -16.986], [2.171, 2.27, -16.32], [1.564, 4.607, -15.722], [-2.271, 3.995, -14.999], [-6.34, 4.501, -14.83], [-4.435, 3.35, -14.448], [-3.717, 5.69, -14.478], [-0.151, 4.194, -14.117], [-8.056, 4.516, -13.421], [-0.068, 6.134, -12.832], [-0.013, 2.252, -12.834], [-4.283, 6.814, -12.678], [-2.2, 2.137, -11.513], [-2.128, 6.454, -11.372], [2.129, 2.154, -11.42], [-2.196, 4.267, -9.933], [-6.436, 4.32, -9.904], [2.161, 4.33, -9.936], [-0.009, 4.306, -8.424], [-8.631, 4.32, -8.416], [-4.309, 4.32, -8.355], [-4.315, 6.493, -6.867], [0.002, 2.157, -6.88], [-0.005, 6.456, -6.872], [-2.16, 2.16, -5.344], [-2.16, 6.478, -5.344], [2.16, 2.16, -5.344], [-2.16, 4.319, -3.818], [-6.478, 4.319, -3.818], [2.16, 4.319, -3.818], [-4.319, 8.638, -2.29], [0.0, 4.319, -2.29], [-4.319, 4.319, -2.29], [0.0, 2.16, -0.764], [-4.319, 2.16, -0.764], [-4.319, 6.478, -0.764], [-2.16, 6.478, 0.764], [-6.478, 6.478, 0.764], [-2.16, 2.16, 0.764], [-6.478, 4.319, 2.29], [2.16, 4.319, 2.29], [-2.16, 4.319, 2.29], [0.0, 4.319, 3.818], [-4.319, 4.319, 3.818], [0.0, 0.0, 3.818], [-4.319, 2.16, 5.344], [-4.319, 6.478, 5.344], [0.0, 2.16, 5.344], [-6.493, 6.518, 6.886], [-2.14, 2.078, 6.867], [-2.164, 6.516, 6.848], [-2.136, 4.304, 8.267], [-6.55, 4.343, 8.406], [2.271, 4.296, 8.507], [-4.306, 4.287, 9.767], [-0.019, 4.564, 9.818], [-4.191, 8.409, 10.266], [-3.545, 6.083, 11.326], [-4.392, 2.321, 11.261], [-6.745, 4.935, 12.151], [-2.355, 1.926, 11.916], [-0.865, 3.523, 11.964], [2.751, 4.23, 12.217], [1.142, 2.661, 12.241], [-1.761, 5.669, 12.722], [-4.673, 5.477, 13.147], [-3.897, 7.941, 13.293], [-6.91, 5.426, 14.486], [-0.572, 3.644, 14.254], [2.695, 4.529, 14.551], [-4.026, 2.919, 14.974], [-3.271, 6.326, 15.177], [-1.212, 5.669, 14.97], [-4.904, 4.851, 15.332], [-2.013, 2.272, 15.249], [1.267, 3.083, 15.343], [-3.987, 8.363, 15.569], [-3.907, 8.457, 17.862], [-4.896, 4.862, 17.704], [-2.069, 2.274, 17.465], [1.132, 3.032, 17.531], [-1.431, 5.716, 17.263], [-0.259, 1.764, 18.775], [-5.452, 6.943, 18.385], [-2.833, 4.224, 18.215], [0.639, 5.149, 18.092], [-6.265, 3.256, 18.39]]}}], "notes_on_the_results": {"notes": ["at electron barriers under 0.11 eV the Fermi level is inside r²SCAN's own conduction band, whose electrons may hold the barrier up", "in its cell the two crystals have mixed, so the interface isn't abrupt: the barrier there is that of the mixed layer found, and not of the contact's own crystal and face, and the interface energy includes the heat of that reaction, as far as this thin cell and short search let it go", "the search could add or remove atoms at the chemical potentials given, as if from a reservoir, and the interface energy includes what that gained; had the two crystals been their only source, with pure elements left over, the same cells would give 0.14 J/m², or less if those elements reacted in turn"]}, "run_times": ["structure search with the learned potential PET-MAD (93 atoms): 1,093 s on 16 vCPUs (AMD EPYC).", "structure search with the learned potential PET-MAD (96 atoms): 1,204 s on 16 vCPUs (AMD EPYC).", "r²SCAN relaxation of a contact's cell in our DFT code (96 atoms): 214 s on 16 vCPUs (Intel Xeon).", "r²SCAN single point of a contact's cell in our DFT code (96 atoms): 249 s on 16 vCPUs (Intel Xeon).", "r²SCAN single point of the bulk semiconductor in our DFT code (2 atoms): 4 s on 16 vCPUs (AMD EPYC).", "r²SCAN single points of the bulk references in our DFT code, 5 runs (1 to 12 atoms): 4 to 9 s each on 8 vCPUs (AMD EPYC, Intel Xeon).", "r²SCAN single points of the bulk references in our DFT code (32 atoms): 14 s on 16 vCPUs (AMD EPYC)."]}